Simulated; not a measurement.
{"formula": "SrCa2Ag9", "space_group": "R-3m", "property": "electric field gradients and quadrupole couplings", "method": {"name": "r²SCAN", "program": "dft", "known_error": "In our tests on 74 crystals, 83 quadrupole couplings of various elements lay typically 10% from the measured ones, and within 25% four times in five, though small ones can be far off."}, "notes": ["The gradients are for atoms at rest. Vzz is the tensor's principal value of largest size. A coupling is the size of eQVzz/h, for the isotope's tabulated quadrupole moment Q (Stone, IAEA, INDC(NDS)-0833, 2021). A site's number counts its element's sites in the structure's order."], "caution": "Some of these results are doubtful; see the notes after them.", "values": {"sites": {"Sr": {"Vzz_1e21_V_per_m2": 4.7, "asymmetry": 0.0, "isotope": "87Sr", "quadrupole_coupling_size_MHz": 34.7, "highest_NQR_line_MHz": 5.78}, "Ca": {"Vzz_1e21_V_per_m2": 0.07, "asymmetry": 0.0, "Vzz_axis": "along c", "isotope": "43Ca", "quadrupole_coupling_size_MHz": 0.067, "highest_NQR_line_MHz": 0.014}, "Ag1": {"Vzz_1e21_V_per_m2": -8.02, "asymmetry": 0.0}, "Ag2": {"Vzz_1e21_V_per_m2": -7.89, "asymmetry": 0.0}, "Ag3": {"Vzz_1e21_V_per_m2": -7.56, "asymmetry": 0.72}}}, "structure": {"cell": {"a": 5.71, "c": 27.705}, "sites": [["Sr", "3a", 0, 0, 0], ["Ca", "6c", 0, 0, 0.1429], ["Ag", "3b", 0, 0, 0.5], ["Ag", "6c", 0, 0, 0.333], ["Ag", "18h", 0.1656, 0.8344, 0.249]], "relaxed_in": "r²SCAN", "starting_structure": "a calculated one from the Alexandria database"}, "ground_state": {"method": "r²SCAN", "program": "dft", "energy_above_hull_meV_per_atom": 6, "magnetic_order": "none"}, "notes_on_the_results": {"notes": ["At Ca, a coarser mesh of k-points changes the gradient by 37%.", "At Sr, Ag1, Ag2 and Ag3, a coarser mesh of k-points may change the gradient by up to a quarter, or by 0.04 × 10²¹ V/m² where it is small."]}, "run_times": {"this_property": ["r²SCAN single point with electric field gradients (12 atoms, 864 k-points): 9 s on 16 vCPUs (AMD EPYC).", "r²SCAN single point with electric field gradients (12 atoms, 392 k-points): 34 s on 4 vCPUs (Intel Xeon).", "Together these used 4.7 vCPU-minutes."]}}